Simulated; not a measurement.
{"series": "A film of tetragonal (P4mm) PbTiO₃ (001), 17 cation planes thick, ending in PbO, at −3% strain, between two like electrodes", "what_changes": "both electrodes", "about": "These values are gathered from the members' own records, and the series may have further members that aren't given here. A pair of members is compared in the methods that have both. The methods disagree on it if two put it in opposite orders, each by more than any stated margin, and it's otherwise too close to tell if one is within that margin. Signs are counted likewise. A percentage is null where the mean size is within the margin. Agreement between methods doesn't show that they're right.", "quantities": [{"quantity": "the electron barrier at the top electrode, with the polarisation pointing towards it, with HSE06's band edges, in eV", "methods_and_checks": ["Each is a shorted, periodic stack at 0 K, relaxed in r²SCAN+rVV10 in VASP from one domain, with interfaces that the learned potential PET-MAD proposed. The other methods are single points on that structure. The electrodes are strained onto the film, by amounts and in cells that can differ between members. An alloy is one ordered arrangement. A stack with an electrode of pure Fe, Co or Ni has collinear spin, and any other has no spin, even if it's magnetic. A barrier is the distance from the Fermi level to the film's band edge, extrapolated to its outermost cations along the straight line of the electrostatic potential at its middle's atoms, whose slope is the field. In a polar (001) fluorite that line is fitted with a tail from each face, which falls to 31% a plane, so its field is the one that the middle would have without the faces' distortions. The values with HSE06's edges are r²SCAN+rVV10's, moved by HSE06's shift of the edge in the film's bulk, so for one bulk their changes are r²SCAN+rVV10's own. These ideal interfaces miss our marks against measured ones, which are rough, oxidised and full of defects. Our 52 barriers with HSE06's edges are a mean of 0.6 eV (28%) off, counting three that we couldn't calculate as wholly wrong, and their changes between electrodes 0.47 eV (94%), with 71% of signs right. In GaN the Fermi level always came out too near the valence band, by up to 1.2 eV. In our own tests, HSE06 in the whole stack differed from its edges alone by a mean of 0.15 eV, and by up to 0.7 (25%). An electrode twice as thick moved two stacks' barriers by up to 0.07 eV (3%), and Quantum ESPRESSO matched VASP's PBEsol barriers to a mean of 0.01 eV (under 1%). Faces of nearly the same energy can have very different barriers, and the search can miss a lower one. Between HfO₂, Hf₀.₅Zr₀.₅O₂ and ZrO₂ on one electrode, beyond the usual shift between those films, 30% of the barriers differed by over 0.25 eV (14% of their mean), and the worst by 2.5 eV, which can reverse the change on switching. So such a difference may come from the face that was found, and not from the film or electrode."], "members": [{"member": "Pt(001)", "note": "Its cell has 14 Å², with an electrode strained by up to 4%. It has doubts on a band edge that may pin a lower method.", "HSE06's edges on r²SCAN+rVV10's line-up": 1.48}, {"member": "RuO₂-ended SrRuO₃(001)", "note": "Its cell has 14 Å², with an electrode strained by up to 4%. It has doubts on the k-mesh and spin. "}]}, {"quantity": "the electron barrier at the top electrode, with the polarisation pointing towards it, in eV", "methods_and_checks": ["Each is a shorted, periodic stack at 0 K, relaxed in r²SCAN+rVV10 in VASP from one domain, with interfaces that the learned potential PET-MAD proposed. The other methods are single points on that structure. The electrodes are strained onto the film, by amounts and in cells that can differ between members. An alloy is one ordered arrangement. A stack with an electrode of pure Fe, Co or Ni has collinear spin, and any other has no spin, even if it's magnetic. A barrier is the distance from the Fermi level to the film's band edge, extrapolated to its outermost cations along the straight line of the electrostatic potential at its middle's atoms, whose slope is the field. In a polar (001) fluorite that line is fitted with a tail from each face, which falls to 31% a plane, so its field is the one that the middle would have without the faces' distortions. These ideal interfaces miss our marks against measured ones, which are rough, oxidised and full of defects. Our 52 barriers with HSE06's edges are a mean of 0.6 eV (28%) off, counting three that we couldn't calculate as wholly wrong, and their changes between electrodes 0.47 eV (94%), with 71% of signs right. In GaN the Fermi level always came out too near the valence band, by up to 1.2 eV. In our own tests, HSE06 in the whole stack differed from its edges alone by a mean of 0.15 eV, and by up to 0.7 (25%). An electrode twice as thick moved two stacks' barriers by up to 0.07 eV (3%), and Quantum ESPRESSO matched VASP's PBEsol barriers to a mean of 0.01 eV (under 1%). Faces of nearly the same energy can have very different barriers, and the search can miss a lower one. Between HfO₂, Hf₀.₅Zr₀.₅O₂ and ZrO₂ on one electrode, beyond the usual shift between those films, 30% of the barriers differed by over 0.25 eV (14% of their mean), and the worst by 2.5 eV, which can reverse the change on switching. So such a difference may come from the face that was found, and not from the film or electrode."], "members": [{"member": "Pt(001)", "note": "Its cell has 14 Å², with an electrode strained by up to 4%. It has doubts on a band edge that may pin a lower method.", "r²SCAN+rVV10": 0.92, "PBEsol": 0.74, "LDA": 0.67, "RPBE": 0.75, "TASK": 1.05}, {"member": "RuO₂-ended SrRuO₃(001)", "note": "Its cell has 14 Å², with an electrode strained by up to 4%. It has doubts on the k-mesh and spin. ", "r²SCAN+rVV10": -0.27, "PBEsol": -0.3, "LDA": -0.31, "TASK": -0.26}]}, {"quantity": "the electron barrier at the top electrode, with the polarisation pointing away from it, with HSE06's band edges, in eV", "methods_and_checks": ["Each is a shorted, periodic stack at 0 K, relaxed in r²SCAN+rVV10 in VASP from one domain, with interfaces that the learned potential PET-MAD proposed. The other methods are single points on that structure. The electrodes are strained onto the film, by amounts and in cells that can differ between members. An alloy is one ordered arrangement. A stack with an electrode of pure Fe, Co or Ni has collinear spin, and any other has no spin, even if it's magnetic. A barrier is the distance from the Fermi level to the film's band edge, extrapolated to its outermost cations along the straight line of the electrostatic potential at its middle's atoms, whose slope is the field. In a polar (001) fluorite that line is fitted with a tail from each face, which falls to 31% a plane, so its field is the one that the middle would have without the faces' distortions. The values with HSE06's edges are r²SCAN+rVV10's, moved by HSE06's shift of the edge in the film's bulk, so for one bulk their changes are r²SCAN+rVV10's own. These ideal interfaces miss our marks against measured ones, which are rough, oxidised and full of defects. Our 52 barriers with HSE06's edges are a mean of 0.6 eV (28%) off, counting three that we couldn't calculate as wholly wrong, and their changes between electrodes 0.47 eV (94%), with 71% of signs right. In GaN the Fermi level always came out too near the valence band, by up to 1.2 eV. In our own tests, HSE06 in the whole stack differed from its edges alone by a mean of 0.15 eV, and by up to 0.7 (25%). An electrode twice as thick moved two stacks' barriers by up to 0.07 eV (3%), and Quantum ESPRESSO matched VASP's PBEsol barriers to a mean of 0.01 eV (under 1%). Faces of nearly the same energy can have very different barriers, and the search can miss a lower one. Between HfO₂, Hf₀.₅Zr₀.₅O₂ and ZrO₂ on one electrode, beyond the usual shift between those films, 30% of the barriers differed by over 0.25 eV (14% of their mean), and the worst by 2.5 eV, which can reverse the change on switching. So such a difference may come from the face that was found, and not from the film or electrode."], "members": [{"member": "Pt(001)", "note": "Its cell has 14 Å², with an electrode strained by up to 4%. It has doubts on a band edge that may pin a lower method.", "HSE06's edges on r²SCAN+rVV10's line-up": 2.27}, {"member": "RuO₂-ended SrRuO₃(001)", "note": "Its cell has 14 Å², with an electrode strained by up to 4%. It has doubts on the k-mesh and spin. ", "HSE06's edges on r²SCAN+rVV10's line-up": 2.31}]}, {"quantity": "the electron barrier at the top electrode, with the polarisation pointing away from it, in eV", "methods_and_checks": ["Each is a shorted, periodic stack at 0 K, relaxed in r²SCAN+rVV10 in VASP from one domain, with interfaces that the learned potential PET-MAD proposed. The other methods are single points on that structure. The electrodes are strained onto the film, by amounts and in cells that can differ between members. An alloy is one ordered arrangement. A stack with an electrode of pure Fe, Co or Ni has collinear spin, and any other has no spin, even if it's magnetic. A barrier is the distance from the Fermi level to the film's band edge, extrapolated to its outermost cations along the straight line of the electrostatic potential at its middle's atoms, whose slope is the field. In a polar (001) fluorite that line is fitted with a tail from each face, which falls to 31% a plane, so its field is the one that the middle would have without the faces' distortions. These ideal interfaces miss our marks against measured ones, which are rough, oxidised and full of defects. Our 52 barriers with HSE06's edges are a mean of 0.6 eV (28%) off, counting three that we couldn't calculate as wholly wrong, and their changes between electrodes 0.47 eV (94%), with 71% of signs right. In GaN the Fermi level always came out too near the valence band, by up to 1.2 eV. In our own tests, HSE06 in the whole stack differed from its edges alone by a mean of 0.15 eV, and by up to 0.7 (25%). An electrode twice as thick moved two stacks' barriers by up to 0.07 eV (3%), and Quantum ESPRESSO matched VASP's PBEsol barriers to a mean of 0.01 eV (under 1%). Faces of nearly the same energy can have very different barriers, and the search can miss a lower one. Between HfO₂, Hf₀.₅Zr₀.₅O₂ and ZrO₂ on one electrode, beyond the usual shift between those films, 30% of the barriers differed by over 0.25 eV (14% of their mean), and the worst by 2.5 eV, which can reverse the change on switching. So such a difference may come from the face that was found, and not from the film or electrode."], "members": [{"member": "Pt(001)", "note": "Its cell has 14 Å², with an electrode strained by up to 4%. It has doubts on a band edge that may pin a lower method.", "PBEsol": 1.46, "LDA": 1.41, "RPBE": 1.51, "TASK": 2.05}, {"member": "RuO₂-ended SrRuO₃(001)", "note": "Its cell has 14 Å², with an electrode strained by up to 4%. It has doubts on the k-mesh and spin. ", "r²SCAN+rVV10": 1.75, "PBEsol": 1.41, "LDA": 1.35, "RPBE": 1.49, "TASK": 2.08}]}, {"quantity": "the upward polarisation in the film's middle, as a share of the bulk's at the same strain, after relaxing from the upward state", "methods_and_checks": ["Each is a shorted, periodic stack at 0 K, relaxed in r²SCAN+rVV10 in VASP from one domain, with interfaces that the learned potential PET-MAD proposed. The other methods are single points on that structure. The electrodes are strained onto the film, by amounts and in cells that can differ between members. An alloy is one ordered arrangement. A stack with an electrode of pure Fe, Co or Ni has collinear spin, and any other has no spin, even if it's magnetic. The barriers' changes on switching also miss our mark. Eight are a mean of 0.7 eV (130%) from measured ones, which is worse than guessing no change. SrRuO₃'s screening length on BaTiO₃ is 2.1 and 3.4 times two measured ones. An electrode twice as thick moved two stacks' changes by 0.05 eV (14 and 10%). Faces of nearly the same energy can have very different barriers, and the search can miss a lower one. Between HfO₂, Hf₀.₅Zr₀.₅O₂ and ZrO₂ on one electrode, beyond the usual shift between those films, 30% of the barriers differed by over 0.25 eV (14% of their mean), and the worst by 2.5 eV, which can reverse the change on switching. So such a difference may come from the face that was found, and not from the film or electrode."], "members": [{"member": "Pt(001)", "note": "Its cell has 14 Å², with an electrode strained by up to 4%. It has doubts on a band edge that may pin a lower method.", "r²SCAN+rVV10": 0.96}, {"member": "RuO₂-ended SrRuO₃(001)", "note": "Its cell has 14 Å², with an electrode strained by up to 4%. It has doubts on the k-mesh and spin. ", "r²SCAN+rVV10": 0.9}]}, {"quantity": "the top electrode's electron barrier with the polarisation pointing away from it, less that with it pointing towards it, in eV", "methods_and_checks": ["Each is a shorted, periodic stack at 0 K, relaxed in r²SCAN+rVV10 in VASP from one domain, with interfaces that the learned potential PET-MAD proposed. The other methods are single points on that structure. The electrodes are strained onto the film, by amounts and in cells that can differ between members. An alloy is one ordered arrangement. A stack with an electrode of pure Fe, Co or Ni has collinear spin, and any other has no spin, even if it's magnetic. A barrier is the distance from the Fermi level to the film's band edge, extrapolated to its outermost cations along the straight line of the electrostatic potential at its middle's atoms, whose slope is the field. In a polar (001) fluorite that line is fitted with a tail from each face, which falls to 31% a plane, so its field is the one that the middle would have without the faces' distortions. A cubic electrode on a perovskite starts from one registry in both polarities, and otherwise each polarity has its own lowest interfaces. A change in their bonding can outweigh the imperfect screening, and reverse the sign. The barriers' changes on switching also miss our mark. Eight are a mean of 0.7 eV (130%) from measured ones, which is worse than guessing no change. SrRuO₃'s screening length on BaTiO₃ is 2.1 and 3.4 times two measured ones. An electrode twice as thick moved two stacks' changes by 0.05 eV (14 and 10%). Faces of nearly the same energy can have very different barriers, and the search can miss a lower one. Between HfO₂, Hf₀.₅Zr₀.₅O₂ and ZrO₂ on one electrode, beyond the usual shift between those films, 30% of the barriers differed by over 0.25 eV (14% of their mean), and the worst by 2.5 eV, which can reverse the change on switching. So such a difference may come from the face that was found, and not from the film or electrode."], "members": [{"member": "Pt(001)", "note": "Its cell has 14 Å², with an electrode strained by up to 4%. It has doubts on a band edge that may pin a lower method.", "r²SCAN+rVV10": 0.79, "PBEsol": 0.72, "LDA": 0.74, "RPBE": 0.76}, {"member": "RuO₂-ended SrRuO₃(001)", "note": "Its cell has 14 Å², with an electrode strained by up to 4%. It has doubts on the k-mesh and spin. "}]}, {"quantity": "the top electrode's effective screening length, in Å", "methods_and_checks": ["Each is a shorted, periodic stack at 0 K, relaxed in r²SCAN+rVV10 in VASP from one domain, with interfaces that the learned potential PET-MAD proposed. The other methods are single points on that structure. The electrodes are strained onto the film, by amounts and in cells that can differ between members. An alloy is one ordered arrangement. A stack with an electrode of pure Fe, Co or Ni has collinear spin, and any other has no spin, even if it's magnetic. A barrier is the distance from the Fermi level to the film's band edge, extrapolated to its outermost cations along the straight line of the electrostatic potential at its middle's atoms, whose slope is the field. In a polar (001) fluorite that line is fitted with a tail from each face, which falls to 31% a plane, so its field is the one that the middle would have without the faces' distortions. The effective screening length is ε₀ times the barrier's change on switching, over the displacement field's. A cubic electrode on a perovskite starts from one registry in both polarities, and otherwise each polarity has its own lowest interfaces. A change in their bonding can outweigh the imperfect screening, and reverse the sign. The barriers' changes on switching also miss our mark. Eight are a mean of 0.7 eV (130%) from measured ones, which is worse than guessing no change. SrRuO₃'s screening length on BaTiO₃ is 2.1 and 3.4 times two measured ones. An electrode twice as thick moved two stacks' changes by 0.05 eV (14 and 10%). Faces of nearly the same energy can have very different barriers, and the search can miss a lower one. Between HfO₂, Hf₀.₅Zr₀.₅O₂ and ZrO₂ on one electrode, beyond the usual shift between those films, 30% of the barriers differed by over 0.25 eV (14% of their mean), and the worst by 2.5 eV, which can reverse the change on switching. So such a difference may come from the face that was found, and not from the film or electrode."], "members": [{"member": "Pt(001)", "note": "Its cell has 14 Å², with an electrode strained by up to 4%. It has doubts on a band edge that may pin a lower method.", "r²SCAN+rVV10": 0.031}, {"member": "RuO₂-ended SrRuO₃(001)", "note": "Its cell has 14 Å², with an electrode strained by up to 4%. It has doubts on the k-mesh and spin. "}]}, {"quantity": "the field along the polarisation, in MV/cm", "methods_and_checks": ["Each is a shorted, periodic stack at 0 K, relaxed in r²SCAN+rVV10 in VASP from one domain, with interfaces that the learned potential PET-MAD proposed. The other methods are single points on that structure. The electrodes are strained onto the film, by amounts and in cells that can differ between members. An alloy is one ordered arrangement. A stack with an electrode of pure Fe, Co or Ni has collinear spin, and any other has no spin, even if it's magnetic. A barrier is the distance from the Fermi level to the film's band edge, extrapolated to its outermost cations along the straight line of the electrostatic potential at its middle's atoms, whose slope is the field. In a polar (001) fluorite that line is fitted with a tail from each face, which falls to 31% a plane, so its field is the one that the middle would have without the faces' distortions. A cubic electrode on a perovskite starts from one registry in both polarities, and otherwise each polarity has its own lowest interfaces. A change in their bonding can outweigh the imperfect screening, and reverse the sign. The barriers' changes on switching also miss our mark. Eight are a mean of 0.7 eV (130%) from measured ones, which is worse than guessing no change. SrRuO₃'s screening length on BaTiO₃ is 2.1 and 3.4 times two measured ones. An electrode twice as thick moved two stacks' changes by 0.05 eV (14 and 10%). Faces of nearly the same energy can have very different barriers, and the search can miss a lower one. Between HfO₂, Hf₀.₅Zr₀.₅O₂ and ZrO₂ on one electrode, beyond the usual shift between those films, 30% of the barriers differed by over 0.25 eV (14% of their mean), and the worst by 2.5 eV, which can reverse the change on switching. So such a difference may come from the face that was found, and not from the film or electrode."], "members": [{"member": "Pt(001)", "note": "Its cell has 14 Å², with an electrode strained by up to 4%. It has doubts on a band edge that may pin a lower method.", "r²SCAN+rVV10": -2.18, "PBEsol": -1.98, "LDA": -2.04, "RPBE": -2.11, "TASK": -2.75}, {"member": "RuO₂-ended SrRuO₃(001)", "note": "Its cell has 14 Å², with an electrode strained by up to 4%. It has doubts on the k-mesh and spin. "}]}]}